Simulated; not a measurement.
{"formula": "CsCoNpS3", "space_group": "Cmcm", "property": "magnetic ground state among collinear orders", "method": {"name": "r²SCAN+rVV10", "program": "dft", "known_error": "On compounds of Ce, Yb and the actinides in our tests, it told rightly whether a magnet has a net moment or is an antiferromagnet in 29 of 41, and gave moments to 30 of 43 that have no magnetic order."}, "notes": ["The moments are spins alone, and a site's is that within a sphere whose radius is about 0.4 of its atom's shortest bond.", "A label such as S1 counts that element's sites, in the structure's order.", "The values with spin–orbit coupling rest on a further run, with no atom moved and the spins started along c. All the others leave it out. A small change in an actinide's spin doesn't show that the coupling matters little.", "A partly filled 5f shell has several states in r²SCAN, and a calculation can end in one that is up to 0.1 eV per atom above the lowest, with another gap and another ranking of the magnetic orders.", "The moments on neptunium are the spins alone, without the orbital moment, which opposes the spin and is usually as large or larger. The real moments on neptunium, and their order, may be quite different, or they may vanish.", "r²SCAN puts the filled 5f levels of neptunium too high and the empty ones too low, so the real gap may be much wider than r²SCAN's.", "The ground state's two gaps alone don't show whether spin–orbit coupling has inverted the bands."], "caution": "Some of these results are doubtful; see the notes after them.", "values": {"magnetic_order": "antiferromagnetic", "kind_of_order_is_decided_in_this_method": false, "net_moment_μB_per_formula_unit": 0.0, "site_moments_μB": {"Co": [1.96, -1.96], "Np": [3.05, -3.05], "S1": [0.08, -0.08], "S2": [0.07, -0.07]}, "with_spin_orbit": {"sizes_of_spin_moments_μB": {"Co": 1.93, "Np": 2.88}}, "without_it_on_the_same_k_points": {"sizes_of_spin_moments_μB": {"Co": 1.96, "Np": 3.05}}, "list_of_orders": [{"order": "the ground state's order (spins opposed in all of the Co–Np pairs at 3.31 Å, none of the Np–Np pairs at 5.15 Å and none of the Co–Np pairs at 7.42 Å)", "energy_meV_per_magnetic_atom": -16.6}, {"order": "Co opposed to Np (spins opposed in all of the Co–Np pairs at 3.31 Å, none of the Np–Np pairs at 5.15 Å and all of the Co–Np pairs at 7.42 Å)", "energy_meV_per_magnetic_atom": -16.3}, {"order": "spins opposed in half of the Co–Np pairs at 3.31 Å, none of the Np–Np pairs at 5.15 Å and none of the Co–Np pairs at 7.42 Å", "energy_meV_per_magnetic_atom": -11.7}, {"order": "spins opposed in half of the Co–Np pairs at 3.31 Å, all of the Np–Np pairs at 5.15 Å and half of the Co–Np pairs at 7.42 Å", "energy_meV_per_magnetic_atom": -10.3}, {"order": "parallel spins", "energy_meV_per_magnetic_atom": 0}]}, "structure": {"cell": {"a": 3.954, "b": 15.221, "c": 10.348}, "sites": [["Cs", "4c", 0, 0.266, 0.25], ["Co", "4c", 0, 0.5428, 0.25], ["Np", "4a", 0, 0, 0], ["S", "4c", 0, 0.9526, 0.25], ["S", "8f", 0, 0.3836, 0.5592]], "relaxed_in": "r²SCAN+rVV10", "starting_structure": "a calculated one from the Alexandria database"}, "ground_state": {"method": "r²SCAN+rVV10", "program": "dft", "energy_above_hull_meV_per_atom": 0}, "notes_on_the_results": {"notes": ["By their coarse meshes of k-points, the list's energies can be several meV off.", "The magnetic order is undecided, since the lowest states are too close to rank with confidence. One of them has a net moment of 1.0 μB per formula unit, and the values are for another. Spins are opposed in all of the Co–Np pairs at 3.32 Å and in none of the Co–Co pairs at 3.95 Å. The spins form alternating (012) layers, 2.4 Å apart. The pairs that S bridges at over 140° are Np–S–Np at 5.17 Å (149°), all parallel.", "This is the lowest state found from 18 collinear starts. The list's distances and energies, per Co or Np atom, are from rougher runs with fewer k-points, on the structure relaxed from parallel spins. With the two compared states relaxed and with the full k-points, this state lies 18.1 meV per Co or Np atom below parallel spins. The gap depends on the order: in r²SCAN+rVV10 and on the same k-points, another state, with a net moment of 1.0 μB per formula unit, has a gap that is 0.07 eV narrower. The list leaves out further states, from −11.6 up."]}}